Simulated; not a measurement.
{"formula": "Ga2AlSn", "space_group": "R-3m", "property": "electric field gradients and quadrupole couplings", "method": {"name": "r²SCAN", "program": "dft", "known_error": "In our tests on 74 crystals, 83 quadrupole couplings of various elements lay typically 10% from the measured ones, and within 25% four times in five, though small ones can be far off."}, "notes": ["The gradients are for atoms at rest. Vzz is the tensor's principal value of largest size. A coupling is the size of eQVzz/h, for the isotope's tabulated quadrupole moment Q (Stone, IAEA, INDC(NDS)-0833, 2021).", "Spin–orbit coupling is left out, which can move the gradients at and beside Sn. In our tests it moved some heavy elements' by next to nothing, and Bi's in Bi₂Se₃ by over half.", "The remaining notes are on the crystal's structure and ground state.", "r²SCAN puts grey tin, the reference for Sn, about 0.1 eV per atom too far below white tin, the metal (against the real difference in Mehl et al., arXiv:2010.07168). So a metal's formation energy can be about 0.1 eV too high for each Sn atom, as our fit to measured intermetallics also finds, with a wide scatter. That changes its energy above the hull only where elemental Sn is a competing phase."], "caution": "Some of these results are doubtful; see the notes after them.", "structure": {"cell": {"a": 3.089, "c": 29.177}, "sites": [["Ga", "6c", 0, 0, 0.4042], ["Al", "3a", 0, 0, 0], ["Sn", "3b", 0, 0, 0.5]], "relaxed_in": "r²SCAN", "starting_structure": "a calculated one from the Alexandria database"}, "values": {"sites": {"Ga": {"Vzz_1e21_V_per_m2": -7.46, "asymmetry": 0.0, "isotope": "69Ga", "quadrupole_coupling_size_MHz": 30.9, "highest_NQR_line_MHz": 15.4}, "Al": {"Vzz_1e21_V_per_m2": -1.07, "asymmetry": 0.0, "Vzz_axis": "along c", "isotope": "27Al", "quadrupole_coupling_size_MHz": 3.79, "highest_NQR_line_MHz": 1.14}, "Sn": {"Vzz_1e21_V_per_m2": -7.72, "asymmetry": 0.0}}}, "ground_state": {"method": "r²SCAN", "program": "dft", "energy_above_hull_meV_per_atom": 130, "magnetic_order": "none"}, "notes_on_the_results": {"notes": ["By Löwdin's projections, Al's p orbital along the axis of Vzz holds 0.66 electrons, and the two across it 0.62 each on average. These counts move charge from anions to cations, so they compare only between sites with like neighbours, and to about 0.03 electron. In our tests an imbalance of under 0.2 electron followed the gradient poorly.", "At Ga and Sn, a coarser mesh of k-points may change the gradient by up to a quarter, or by 0.04 × 10²¹ V/m² where it is small.", "The remaining notes are on the crystal's structure and ground state.", "The crystal's relaxation began in space group C2/m with 4 atoms in the primitive cell, and ended within 0.03 Å of the higher symmetry of space group R-3m."]}, "run_times": {"this_property": ["r²SCAN single point with electric field gradients (4 atoms, 13,456 k-points): 20 s on 16 vCPUs (AMD EPYC).", "r²SCAN single point with electric field gradients (4 atoms, 5,292 k-points): 24 s on 4 vCPUs (AMD EPYC).", "r²SCAN single point (4 atoms, 3,125 k-points): 18 s on 4 vCPUs (AMD EPYC).", "Together these used 8.1 vCPU-minutes."]}}